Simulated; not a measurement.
{"property": "XPS core-level shifts at a defect", "host": "In₀.₅Ga₀.₅As, with In and Ga in alternate (001) planes (the real alloy is mostly random)", "formula": "InGaAs2", "space_group": "P-4m2", "defect": "Si on a site of Ga", "symbol": "Si_Ga(+1)", "charge": 1, "series": ["Core-level shifts of the host's atoms around a guest on a site of Ga in In₀.₅Ga₀.₅As, with In and Ga in alternate (001) planes (the real alloy is mostly random)"], "method": "Every value is calculated by DFT, and not measured, in the plane-wave PAW program VASP 6.6.1. The cell has 216 sites, on a lattice from r²SCAN in our DFT code, with one mean-value k-point, a cutoff of 410 eV, a finer grid for the density than usual and the PAW files As_GW, Ga_GW, In and Si_GW. The Ga that gets a hole has Ga_d_GW instead, whose d shell is in the valence, both with the hole and without, but not in the relaxation or the table of atoms. The In that gets a hole has In_d instead, whose d shell is in the valence, both with the hole and without, but not in the relaxation or the table of atoms. The start is the lowest state of this charge in an earlier search of many sites, shapes and spins, in r²SCAN and HSE06. Its relaxation is in the meta-GGA r²SCAN, as a closed shell. That state's bonds, charges and core levels are used to choose at most three atoms, within 5.5 Å of the defect. On that structure, r²SCAN, the screened hybrid HSE06 and the GGA PBEsol give each one's binding energy as the difference of two total energies (ΔSCF), without and with a whole core hole. Its electron leaves the cell, the valence electrons relax, and the atoms and the other core electrons are held. The hole has no spin, and there is no spin–orbit coupling. Such an energy holds a constant of the PAW file, so only its shift is given, from a reference in the same supercell. Our own code aligns each cell with the perfect one by its far atoms' core levels, and takes out the potential of a charged defect's images, as Kumagai and Oba's point charges (Phys. Rev. B 89, 195205) in the crystal's calculated static permittivity. Bader charges are from critic2, with the smooth valence density summed in the whole density's basins, so they can differ from all-electron ones. The warm-ups start from neutral atoms' density, which in a charged cell draws a harmless warning from VASP's mixer (BRMIX).", "definitions": "A positive shift is to a higher binding energy. It's that between two peaks of one sample, with one Fermi level, in the limit of few defects. A defect that moves the Fermi level also moves all the peaks together, which isn't counted. A charged defect's own potential is counted, with no screening by free carriers or by a nearby defect of the other sign. The initial-state part is from the Kohn–Sham core level in the ground state, and the screening part is the rest, which is negative where the electrons screen the hole better than at the reference. The final state is the one that an SCF with a closed shell reached, and there are no satellites, widths or intensities. Few atoms lie beside a dilute defect, so a shift doesn't show that its peak could be seen. A small v is a vacancy.", "lab_check": "This method missed its lab check, whose mark was a mean miss of 25%. On 36 shifts of a host's atom with one or two known bonds changed, r²SCAN's mean miss was 0.63 eV, or 56% of the measured shifts' mean size (59% in HSE06 and 52% in PBEsol). Of the 34 that were measured at 0.3 eV or more, it gave 33 the right sign and 1 almost no shift, but it gave the smaller shift of Si–H in silicon the wrong sign. All are lines of O, C, Si, Ge or As, so no metal's line was checked, and none was measured at a lone defect in a bulk crystal. They are of the same bond at a surface, at an interface or in a film, where its strain, screening and charge differ. Our shift was too large in 13 of the 14 where our defect was charged (mostly O–H), and too small in 15 of the 22 where it was neutral. On 6 shifts between two forms of a guest, mostly in heavily doped or implanted samples, r²SCAN's mean miss was 2.55 eV (89%), with every sign right. Most of that miss is from two shifts in SiO₂ between forms of opposite charge, which it made about 2.5 times too large.", "known_error": "In our tests in r²SCAN, a cell about twice as large moved 35 shifts at 16 charged defects by a mean 0.02 eV (1.5% of their mean size) and at most 0.08, and 12 shifts at 6 neutral ones by a mean 0.04 eV (6%) and at most 0.15, at a deep defect in silicon. A cutoff of 600 eV with harder PAW files for the light elements moved 20 shifts by a mean 0.01 eV (0.7%). Like atoms' core levels in the perfect cells differ by up to 0.04 eV, and mostly by under 0.01, so a shift of under 0.1 eV means little. Searching 61 defects again, with three times the random moves, found a lower state at 7 of their 183 stable charges (4%).", "notes": ["Si's own line isn't given, as this defect is the reference for Si's other forms in this crystal.", "With one k-point, atoms that should be alike beside a deep defect in silicon can differ in their places and shifts, and the most shifted of them is the one given. This host's narrow gap probably gives it the same error.", "This PAW file for As freezes the shallow 3d shell that holds the hole, which can put its shifts off, above all beside O or F. "], "lines": [{"line": "As 3d", "atom": "As3", "which": "the As whose bonds the defect changes most, or one of several such, which is on or near a site of its own, 2.4 Å from the nearest part of the defect", "neighbours_in_r²SCAN": "1 Si at 2.40 Å, 1 Ga at 2.53 Å and 2 In at 2.66 Å", "Bader_charge_in_r²SCAN_e": -0.77, "against": "the line of As in the perfect crystal", "shift_eV": {"r²SCAN": 0.52, "HSE06": 0.54, "PBEsol": 0.47}, "agreement_between_methods": "The three methods agree on the sign. They span 0.07 eV, or 14% of their mean size.", "parts_in_r²SCAN_eV": {"initial_state": 0.52, "screening": 0.0}, "alignment_and_images_included_in_r²SCAN_eV": 0.16, "reference_sites_in_r²SCAN": [{"neighbours": "2 Ga at 2.48 Å and 2 In at 2.63 Å", "Bader_charge_e": -0.69}]}, {"line": "Ga 2p", "atom": "Ga7", "which": "of the Ga at and around the defect, the one with the largest initial-state shift, which is on or near a site of its own, 4.1 Å from the nearest part of the defect", "neighbours_in_r²SCAN": "4 As at 2.47 to 2.53 Å", "Bader_charge_in_r²SCAN_e": 0.68, "against": "the line of Ga in the perfect crystal", "shift_eV": {"r²SCAN": 0.26, "HSE06": 0.27, "PBEsol": 0.25}, "agreement_between_methods": "The three methods agree on the sign. They span 0.02 eV, or 8% of their mean size.", "parts_in_r²SCAN_eV": {"initial_state": 0.27, "screening": -0.01}, "alignment_and_images_included_in_r²SCAN_eV": 0.15, "reference_sites_in_r²SCAN": [{"neighbours": "4 As at 2.48 Å", "Bader_charge_e": 0.68}]}, {"line": "In 3d", "atom": "In14", "which": "of the In at and around the defect, the one with the largest initial-state shift, which is on or near a site of its own, 4.2 Å from the nearest part of the defect", "neighbours_in_r²SCAN": "4 As at 2.62 to 2.66 Å", "Bader_charge_in_r²SCAN_e": 0.71, "against": "the line of In in the perfect crystal", "shift_eV": {"r²SCAN": 0.25, "HSE06": 0.26, "PBEsol": 0.24}, "agreement_between_methods": "The three methods agree on the sign. They span 0.02 eV, or 8% of their mean size.", "parts_in_r²SCAN_eV": {"initial_state": 0.26, "screening": -0.01}, "alignment_and_images_included_in_r²SCAN_eV": 0.15, "reference_sites_in_r²SCAN": [{"neighbours": "4 As at 2.63 Å", "Bader_charge_e": 0.71}]}], "structure_in_r²SCAN": {"shape": "One Si lies on a 4-fold site of Ga, with 4 As at 2.40 Å.", "largest_force_eV_per_Å": 0.02, "triplet_above_the_closed_shell_at_this_structure_and_k_point_eV": 1.16, "nearest_and_most_shifted_atoms": {"columns": "atom, x, y and z (Å from the defect's middle), Bader charge (e), and initial-state shift (eV; As 3d, Ga 2p and In 3d) from its own site in the perfect crystal, or for one of the defect's own atoms from its reference. The initial-state shifts of Ga and In are rough here, with the d shell frozen, which has moved them by up to 0.6 eV, or more than their size", "rows": ["Si1 0.000 0.000 0.000 +1.15 –", "As2 -2.007 0.003 -1.321 -0.77 +0.52", "As3 2.007 0.003 -1.321 -0.77 +0.52", "As4 0.000 2.008 1.322 -0.77 +0.51", "As5 0.000 -2.008 1.321 -0.77 +0.52", "Ga6 4.144 -0.001 0.039 +0.68 +0.30", "Ga7 -4.144 -0.001 0.039 +0.68 +0.30", "Ga8 0.000 4.145 -0.038 +0.68 +0.30", "Ga9 0.000 -4.146 -0.039 +0.68 +0.30", "In10 2.094 -2.047 2.966 +0.71 +0.27", "In11 -2.094 -2.047 2.966 +0.71 +0.27", "In12 -2.052 -2.091 -2.966 +0.71 +0.27", "In13 2.052 -2.091 -2.966 +0.71 +0.27", "In14 2.051 2.098 -2.966 +0.71 +0.27", "In15 -2.051 2.098 -2.966 +0.71 +0.27", "In16 2.094 2.056 2.967 +0.71 +0.27"]}, "primitive_cell_Å": ["4.1530 0.0000 0.0000", "0.0000 4.1530 0.0000", "0.0000 0.0000 5.9224"], "supercell_matrix": [[3, -3, 0], [3, 3, 0], [0, 0, 3]], "nearest_image_Å": 17.6}, "run_times": ["r²SCAN relaxation in VASP, with core levels and a triplet's single point (216 atoms): 2,156 s on 16 vCPUs (AMD EPYC).", "r²SCAN relaxation of the perfect cell in VASP, with core levels (216 atoms): 1,506 s on 16 vCPUs (AMD EPYC).", "r²SCAN single point in VASP, and its Bader charges in critic2, 2 runs (216 atoms): 931 to 1,067 s each on 16 vCPUs (AMD EPYC, Intel Xeon).", "r²SCAN single points without a core hole and with each, in VASP, from a semilocal warm-up, 6 runs (216 atoms): 770 to 3,449 s each on 16 vCPUs (AMD EPYC, Intel Xeon).", "HSE06 single point without a core hole, in VASP, from a semilocal warm-up, 6 runs (216 atoms): 2,165 to 3,449 s each on 16 vCPUs (AMD EPYC).", "HSE06 single point with a core hole, in VASP, from a semilocal warm-up, 6 runs (216 atoms): 2,270 to 3,336 s each on 16 vCPUs (AMD EPYC, Intel Xeon).", "PBEsol single points without a core hole and with each, in VASP, from a semilocal warm-up, 6 runs (216 atoms): 520 to 1,661 s each on 16 vCPUs (AMD EPYC).", "PBEsol single point without a core hole, in VASP, from a semilocal warm-up (216 atoms): 262 s on 16 vCPUs (AMD EPYC)."]}